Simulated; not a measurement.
{"formula": "Ga0.867Mo0.133As", "space_group": "F-43m", "property": "random alloy", "of": {"alloy": "Ga1-xMoxAs", "x": 0.133}, "method": {"name": "r²SCAN on a special quasirandom cell of 60 atoms, at 0 K and without the entropy of mixing; the gap is HSE06's without spin–orbit coupling, from that cell's highest filled level to its lowest empty one", "program": "The DFT code, and icet 4.0 for the arrangement", "known_error": "In our one test on a magnet of a 4d or 5d metal HSE06's gap was about 2 eV wider than the measured one, and in 44 magnetic insulators of 3d metals it missed by 0.7 eV on average."}, "notes": ["The gap is that of one small arrangement, whose outermost levels may lie on a few atoms, so it can differ in a larger cell.", "The cell's spins were started in the ferromagnetic order that was found for MoAs. No other start was tried, so a lower state may exist, and a real alloy's spins may be disordered. The mixing energy is taken from each end member's own lowest state, which for GaAs has no moments.", "Without a U, r²SCAN's gap in a compound with moments on an open d shell can be several times too narrow, or missing.", "HSE06 can hold up the moments of an open d shell, and open a false gap in a compound that is really a metal, or make a real gap far too wide.", "r²SCAN can choose the wrong magnetic order for an end member, or give one to a crystal that really has none.", "The cell holds only 4 Mo atoms, so it is a rough stand-in for a random alloy.", "The distances are means over each shared site's 4 nearest atoms."], "caution": "Some of these results are doubtful; see the notes after them.", "values": {"band_gap_eV": 0.34, "mixing_energy_meV_per_atom": 48.0, "interaction_parameter_eV_per_shared_site": 0.831, "formation_energy_eV_per_atom": -0.283, "net_spin_moment_μB_per_atom": 0.2, "mean_sizes_of_spin_moments_in_atomic_spheres_μB": {"Mo": 1.8}, "density_g_per_cm3": 5.34, "volume_Å3_per_atom": 23.05, "volume_above_vegards_law_percent": 1.0, "mean_nearest_neighbour_distances_Å": {"Ga–As": 2.46, "Mo–As": 2.5}}, "structure": {"cell": {"a": 5.692}, "sites": [[{"Ga": 0.867, "Mo": 0.133}, "4a", 0, 0, 0], ["As", "4c", 0.25, 0.25, 0.25]], "relaxed_in": "r²SCAN", "starting_structure": "one between the relaxed GaAs and MoAs, both begun in the structure of GaAs, which is a measured one from the Crystallography Open Database"}, "ground_state": {"method": "r²SCAN", "program": "dft", "energy_above_hull_meV_per_atom": 152}, "notes_on_the_results": {"notes": ["Those differ slightly, which adds to the error of any difference between the runs, and can by itself fail a check.", "By a learned potential, MoAs would distort in this structure and gain 573 meV per atom. Its energy and volume leave that out, while the alloy's cell was free to distort, so the mixing energy may be too low, and the departure from Vegard's law may be the distortion's.", "Among measured and predicted phases the hull is of GaAs (F-43m), Mo5As4 (I4/m) and Mo2As3 (C2/m), and lies 104 meV per atom below the end members in this structure, from which the mixing energy is taken.", "The structure is the supercell's average, in GaAs's symmetry, and the atoms lie up to 0.20 Å from its sites. A learned potential took the relaxation's first steps, and DFT finished it.", "The formation energy is relative to α-Ga, bcc Mo and black As (not its usual form)."]}, "run_times": {"this_property": ["r²SCAN single point, 2 runs (2 atoms): 4 s (9×9×9 k-mesh) and 11 s (6×6×6 k-mesh, spin-polarised) on 4 vCPUs (Intel Xeon).", "r²SCAN relaxation (2 atoms, 7×7×7 k-mesh, 4 steps): 10 s on 4 vCPUs (Intel Xeon).", "r²SCAN single point with band energies, 2 runs (2 atoms, 8×8×8 k-mesh): 6 s (bands at 2 k-points) and 14 s (bands at 96 k-points) on 4 vCPUs (Intel Xeon).", "The learned potential PET-MAD, first guess at the structure, which DFT may not use (2 atoms): 9 s on 4 vCPUs (AMD EPYC).", "r²SCAN single point, 13 runs: from 5 s (2 atoms, 5×5×5 k-mesh, spin-polarised) to 20 s (8 atoms, 432 k-points, spin-polarised, light settings) on 4 vCPUs, summing to 2.1 min.", "r²SCAN single point (60 atoms, 80 k-points, spin-polarised): 6.9 min on 16 vCPUs (AMD EPYC).", "r²SCAN relaxation, 7 runs: from 7 s (2 atoms, 9×9×9 k-mesh, spin-polarised, 2 steps) to 19 s (2 atoms, 17×17×17 k-mesh, spin-polarised, 4 steps) on 4 vCPUs, summing to 84 s.", "r²SCAN relaxation, 6 runs: from 12 s (8 atoms, 392 k-points, 5 steps) to 9.0 min (60 atoms, 36 k-points, spin-polarised, 5 steps) on 16 vCPUs (AMD EPYC), summing to 11 min.", "r²SCAN relaxation, 8 runs: from 13 s (2 atoms, 2,000 k-points, 5 steps) to 7.3 min (8 atoms, 256 k-points, spin-polarised, 20 steps) on 16 vCPUs (AMD EPYC), summing to 23 min.", "r²SCAN single point, 2 runs (spin-polarised): 41 s (4 atoms, 2,704 k-points) and 45 s (8 atoms, 432 k-points) on 16 vCPUs (AMD EPYC).", "r²SCAN single point with band energies (2 atoms, 17×17×17 k-mesh, bands at 145 k-points, spin-polarised): 15 s on 4 vCPUs (Intel Xeon).", "r²SCAN single point with band energies, 3 runs (60 atoms, 80 k-points, spin-polarised): from 8.5 min (bands at 15 k-points) to 14 min (bands at 77 k-points) on 16 vCPUs (AMD EPYC), summing to 34 min.", "The learned potential PET-OMat, relaxations of the shaken end members, with the choice of their supercell (60 atoms): 2.5 min on 4 vCPUs (AMD EPYC).", "icet and the learned potential PET-OMat, search for a special quasirandom structure, and its relaxation to start DFT from (60 atoms): 33 s on 4 vCPUs (AMD EPYC).", "HSE06 single point with band energies (60 atoms, 8 k-points, bands at 3 k-points, spin-polarised): 11 min on 32 vCPUs (AMD EPYC).", "HSE06 single point (60 atoms, 8 k-points, spin-polarised): 5.7 min on 32 vCPUs (AMD EPYC).", "Together these used 30 vCPU-hours.", "Its runs, timed or not, include those on its pure end members."]}}